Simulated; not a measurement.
{"formula": "YbIn3", "space_group": "Pm-3m", "property": "formation and cohesive energy", "units": {"formation energy": "eV per atom", "cohesive energy": "eV per atom"}, "notes": ["The measured volume is a single paper's, mostly at room temperature, and other papers' can differ from it by 1 or 2%.", "These energies are for 0 K, without zero-point motion, and without spin–orbit coupling unless their method names it.", "The starting structure is a measured one from the Crystallography Open Database, with 4 atoms in the primitive cell.", "A method without structure_from relaxed the crystal itself. Its time sums all of its runs on this crystal, with any search of magnetic orders. A method with structure_from starts from that ground state, whose runs its time leaves out, and so does one with relaxed_again_from, which then relaxes the crystal by its own method. Runs on elements and free atoms, which many crystals share, are mostly left out too. Machines differ, so like runs' times can differ severalfold. K-points are counted before symmetry."], "notes_on_several_methods": [{"methods": ["r²SCAN", "r²SCAN+D3", "r²SCAN+D4", "r²SCAN+rVV10", "r²SCAN+rVV10, corrected for spin–orbit coupling", "r²SCAN, corrected for spin–orbit coupling"], "note": "r²SCAN binds trivalent Yb too weakly, by about 0.6 eV for each Yb atom beyond its usual error, and a compound of divalent Yb too weakly as well, in our tests against measurement. It also puts Yb's filled 4f levels too high, which narrows the gap of a compound of divalent Yb or closes it."}], "calculated": {"the local density approximation": [{"method": "LDA", "program": "our DFT code", "notes": ["Its PAW files were made for PBE, and in tests two programs' LDA formation energies typically differed by 0.01 eV per atom, and by 0.02 in oxides."], "values": {"formation energy": -0.457}, "volume_above_measured_percent": -7.7, "vCPU_hours": 0.1, "longest_run": "Our DFT code, LDA single point (8 atoms, 250 k-points, spin-polarised, light settings): 39 s on 4 vCPUs (Intel Xeon)"}], "GGAs": [{"method": "AM05", "program": "VASP 6.6.1", "values": {"formation energy": -0.416}, "volume_above_measured_percent": -3.4}, {"method": "BLYP", "program": "our DFT code", "values": {"formation energy": -0.284}, "volume_above_measured_percent": 14.0, "vCPU_hours": 0.11, "longest_run": "Our DFT code, BLYP single point (8 atoms, 250 k-points, spin-polarised, light settings): 27 s on 4 vCPUs (Intel Xeon)"}, {"method": "PBE", "program": "our DFT code", "values": {"formation energy": -0.36}, "volume_above_measured_percent": 3.8, "vCPU_hours": 0.094, "longest_run": "Our DFT code, PBE single point (8 atoms, 250 k-points, spin-polarised, light settings): 28 s on 4 vCPUs (AMD EPYC)"}, {"method": "PBEsol", "program": "our DFT code", "values": {"formation energy": -0.423}, "volume_above_measured_percent": -3.5, "vCPU_hours": 0.12, "longest_run": "Our DFT code, PBEsol single point (8 atoms, 250 k-points, spin-polarised, light settings): 47 s on 4 vCPUs (Intel Xeon)"}, {"method": "revPBE", "program": "our DFT code", "values": {"formation energy": -0.334}, "volume_above_measured_percent": 7.5, "vCPU_hours": 0.092, "longest_run": "Our DFT code, revPBE single point (8 atoms, 250 k-points, spin-polarised, light settings): 22 s on 4 vCPUs (AMD EPYC)"}, {"method": "RPBE", "program": "our DFT code", "values": {"formation energy": -0.324}, "volume_above_measured_percent": 9.0, "vCPU_hours": 0.1, "longest_run": "Our DFT code, RPBE single point (8 atoms, 250 k-points, spin-polarised, light settings): 27 s on 4 vCPUs (AMD EPYC)"}], "GGAs with dispersion forces": [{"method": "BEEF-vdW", "program": "VASP 6.6.1", "values": {"formation energy": -0.322}, "volume_above_measured_percent": 7.1}, {"method": "optB86b-vdW", "program": "VASP 6.6.1", "values": {"formation energy": -0.399}, "volume_above_measured_percent": -0.7}, {"method": "optB88-vdW", "program": "VASP 6.6.1", "values": {"formation energy": -0.37}, "volume_above_measured_percent": 2.4}, {"method": "PBE+D3", "program": "our DFT code", "values": {"formation energy": -0.414}, "volume_above_measured_percent": -2.0, "vCPU_hours": 0.1, "longest_run": "Our DFT code, PBE+D3 single point (8 atoms, 250 k-points, spin-polarised, light settings): 23 s on 4 vCPUs (AMD EPYC)"}, {"method": "rev-vdW-DF2", "program": "VASP 6.6.1", "values": {"formation energy": -0.387}, "volume_above_measured_percent": 0.2}, {"method": "revPBE+D3", "program": "our DFT code", "values": {"formation energy": -0.429}, "volume_above_measured_percent": -3.1, "vCPU_hours": 0.086, "longest_run": "Our DFT code, revPBE+D3 single point (8 atoms, 250 k-points, spin-polarised, light settings): 19 s on 4 vCPUs (AMD EPYC)"}, {"method": "rVV10", "program": "VASP 6.6.1", "values": {"formation energy": -0.339}, "volume_above_measured_percent": 4.6}, {"method": "vdW-DF-cx", "program": "VASP 6.6.1", "values": {"formation energy": -0.419}, "volume_above_measured_percent": -2.9}, {"method": "vdW-DF2", "program": "VASP 6.6.1", "values": {"formation energy": -0.235}, "volume_above_measured_percent": 18.7}, {"method": "vdW-DF3-opt2", "program": "VASP 6.6.1", "values": {"formation energy": -0.392}, "volume_above_measured_percent": -0.6}], "meta-GGAs": [{"method": "LAK", "program": "VASP 6.6.1", "values": {"formation energy": -0.434}, "volume_above_measured_percent": 6.0}, {"method": "MS2", "program": "VASP 6.6.1", "values": {"formation energy": -0.456}, "volume_above_measured_percent": -3.6}, {"method": "revTPSS", "program": "VASP 6.6.1", "notes": ["In our tests this functional took one or more elements, which it isn't run on, to energies that seem too low by over 0.1 eV per atom. A compound could do the same."], "values": {"formation energy": -0.453}, "volume_above_measured_percent": -4.9}, {"method": "r²SCAN", "program": "our DFT code", "values": {"formation energy": -0.484, "cohesive energy": 2.79}, "volume_above_measured_percent": -0.4, "vCPU_hours": 0.28, "longest_run": "Our DFT code, r²SCAN single point (8 atoms, 250 k-points, spin-polarised, light settings): 75 s on 4 vCPUs (AMD EPYC)"}, {"method": "r²SCAN", "program": "VASP 6.6.1", "values": {"formation energy": -0.486, "cohesive energy": 2.8}, "volume_above_measured_percent": -0.5}, {"method": "r²SCAN+D3", "program": "our DFT code", "values": {"formation energy": -0.511}, "volume_above_measured_percent": -2.7, "vCPU_hours": 0.19, "longest_run": "Our DFT code, r²SCAN+D3 single point (8 atoms, 250 k-points, spin-polarised, light settings): 40 s on 4 vCPUs (AMD EPYC)"}, {"method": "r²SCAN+D4", "program": "our DFT code", "values": {"formation energy": -0.497}, "volume_above_measured_percent": -1.7, "vCPU_hours": 0.18, "longest_run": "Our DFT code, r²SCAN+D4 single point (8 atoms, 250 k-points, spin-polarised, light settings): 43 s on 4 vCPUs (AMD EPYC)"}, {"method": "r²SCAN+rVV10", "program": "our DFT code", "values": {"formation energy": -0.509, "cohesive energy": 3.05}, "volume_above_measured_percent": -2.6, "vCPU_hours": 0.23, "longest_run": "Our DFT code, r²SCAN+rVV10 single point (8 atoms, 250 k-points, spin-polarised, light settings): 45 s on 4 vCPUs (Intel Xeon)"}, {"method": "SCAN", "program": "VASP 6.6.1", "values": {"formation energy": -0.522}, "volume_above_measured_percent": -2.5}, {"method": "r²SCAN+rVV10, corrected for spin–orbit coupling", "program": "our DFT code", "structure_from": "r²SCAN+rVV10", "spin_orbit_shift_from": {"formation energy": "r²SCAN+rVV10+SOC in our DFT code"}, "values": {"formation energy": -0.516}, "vCPU_hours": 0.08, "longest_run": "Our DFT code, r²SCAN+rVV10+SOC single point with density of states (4 atoms, 1,458 k-points): 18 s on 16 vCPUs (AMD EPYC)"}, {"method": "r²SCAN, corrected for spin–orbit coupling", "program": "our DFT code", "structure_from": "r²SCAN", "spin_orbit_shift_from": {"formation energy": "r²SCAN+SOC in our DFT code"}, "values": {"formation energy": -0.492}, "vCPU_hours": 0.11, "longest_run": "Our DFT code, r²SCAN+SOC single point with density of states (4 atoms, 1,458 k-points): 24 s on 16 vCPUs (AMD EPYC)"}], "hybrid functionals": [{"method": "B3LYP", "program": "our DFT code", "values": {"formation energy": -0.322}, "volume_above_measured_percent": 12.7, "vCPU_hours": 0.5, "longest_run": "Our DFT code, r²SCAN single point (8 atoms, 250 k-points, spin-polarised, light settings): 75 s on 4 vCPUs (AMD EPYC)"}, {"method": "HSE06", "program": "our DFT code", "values": {"formation energy": -0.369}, "volume_above_measured_percent": 4.7, "vCPU_hours": 0.7, "longest_run": "Our DFT code, HSE06 relaxation (4 atoms, 256 k-points, 4 steps): 91 s on 16 vCPUs (Intel Xeon)"}, {"method": "HSE06+D3", "program": "our DFT code", "values": {"formation energy": -0.459}, "volume_above_measured_percent": -4.4, "vCPU_hours": 0.41, "longest_run": "Our DFT code, r²SCAN+rVV10 single point (8 atoms, 250 k-points, spin-polarised, light settings): 45 s on 4 vCPUs (Intel Xeon)"}, {"method": "HSEsol", "program": "our DFT code", "values": {"formation energy": -0.412}, "volume_above_measured_percent": -0.8, "vCPU_hours": 0.43, "longest_run": "Our DFT code, r²SCAN single point (8 atoms, 250 k-points, spin-polarised, light settings): 75 s on 4 vCPUs (AMD EPYC)"}, {"method": "PBE0", "program": "our DFT code", "values": {"formation energy": -0.375}, "volume_above_measured_percent": 3.9, "vCPU_hours": 0.51, "longest_run": "Our DFT code, r²SCAN single point (8 atoms, 250 k-points, spin-polarised, light settings): 75 s on 4 vCPUs (AMD EPYC)"}, {"method": "r²SCAN0", "program": "our DFT code", "values": {"formation energy": -0.461}, "volume_above_measured_percent": 1.1, "vCPU_hours": 0.78, "longest_run": "Our DFT code, r²SCAN0 relaxation (4 atoms, 256 k-points, 4 steps): 1.9 min on 16 vCPUs (Intel Xeon)"}, {"method": "r²SCANh", "program": "our DFT code", "values": {"formation energy": -0.477}, "volume_above_measured_percent": 0.3, "vCPU_hours": 0.66, "longest_run": "Our DFT code, r²SCANh relaxation (4 atoms, 256 k-points, 3 steps): 85 s on 16 vCPUs (Intel Xeon)"}]}, "without_a_value": [{"methods": ["OFR2 in VASP"], "why": "Our set-up doesn't run it."}], "notes_on_the_results": {"notes_on_several_methods": [{"methods": ["PBE+D3", "revPBE+D3", "rVV10", "r²SCAN+D3", "r²SCAN+D4", "HSE06+D3"], "note": "Its formation energy is from fcc Yb (space group Fm-3m) and fcc In (space group Fm-3m, not its usual form)."}]}}